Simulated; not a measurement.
{"formula": "Mg2FeO3", "space_group": "Cm", "property": "relaxed structure and formation energy", "method": {"name": "r²SCAN+U (U = 2.5 eV on Fe)", "program": "dft", "known_error": "On oxides and halides with a U in our tests, it missed measured formation enthalpies by 0.03 eV per atom and volumes by 1% on average. Its competing phases and elements may have used any of our builds. Put on one zero, their energies agreed within 0.13 meV per atom in nine of ten, but about one magnetic run in fifty ended in another state."}, "notes": ["A learned potential took the relaxation's first steps, and DFT finished it. No distortion of lower symmetry was looked for, except any that an order of spins or orbitals brings, so the crystal may be unstable against one.", "The hull is built from a list of measured and predicted phases of these elements, in the same method. Most of those were relaxed by a learned potential and then loosely by DFT, which in a few left the potential's cell as it was.", "The energies of the metals with a U, and of O₂, F₂ and Cl₂, each have a shift that is fitted to measured formation enthalpies.", "A label such as Mg1 counts that element's sites, in the structure's order.", "The formation energy is relative to hcp Mg, Fe's fitted energy and O₂'s fitted energy.", "Its gap is called direct or indirect in the zone of the magnetic cell, which is twice as large as the crystal's primitive cell and folds its bands.", "In our tests on oxides, the gap in r²SCAN with a U missed measured ones by 0.5 eV on average, and was about as often too wide as too narrow.", "r²SCAN+U can choose the wrong magnetic order, or give one to a crystal that really has none.", "With a U, an order of the d orbitals can distort a crystal far more than it really does."], "caution": "Some of these results are doubtful; see the notes after them.", "structure": {"cell": {"a": 5.225, "b": 8.972, "c": 5.249, "beta": 110.29}, "sites": [["Mg", "2a", 0, 0, 0], ["Mg", "2a", 0.4919, 0, 0.508], ["Mg", "4b", 0.4928, 0.3323, 0.4969], ["Fe", "4b", 0.4888, 0.1681, 0.0002], ["O", "2a", 0.2298, 0, 0.7391], ["O", "2a", 0.7399, 0, 0.2454], ["O", "4b", 0.2429, 0.1623, 0.2642], ["O", "4b", 0.252, 0.3345, 0.7441]], "relaxed_in": "r²SCAN+U (U = 2.5 eV on Fe)", "before_relaxation": {"source": "a calculated one from the Alexandria database", "space_group": "C2/m", "cell": {"a": 5.273, "b": 9.139, "c": 5.293, "beta": 110.48}, "sites": [["Mg", "2a", 0, 0, 0], ["Mg", "2d", 0, 0.5, 0.5], ["Mg", "4g", 0, 0.3324, 0], ["Fe", "4h", 0, 0.1689, 0.5], ["O", "4i", 0.2523, 0, 0.7516], ["O", "8j", 0.2446, 0.3367, 0.759]]}}, "values": {"formation_energy_eV_per_atom": -2.5, "energy_above_hull_meV_per_atom": 14, "band_gap_eV": 2.99, "gap_is_direct": true, "least_direct_gap_eV": 2.99, "density_g_per_cm3": 4.39, "volume_Å3_per_atom": 9.62, "magnetic_order": "antiferromagnetic", "kind_of_order_is_decided_in_this_method": true, "net_moment_μB_per_formula_unit": 0.0, "dimensions_of_bonding": 3, "is_polar": true, "nearest_neighbours_Å": {"Mg–O": 2.07, "Fe–O": 2.1}, "neighbours": {"Mg1, Mg2 and Mg3": "6 O at 2.07 to 2.20 Å [MgO₆ octahedron, angles 87 to 95°]", "Fe": "6 O at 2.10 to 2.23 Å [FeO₆ octahedron, angles 88 to 94°]", "O1, O3 and O4": "4 Mg at 2.07 to 2.13 Å and 2 Fe at 2.10 to 2.23 Å", "O2": "2 Fe at 2.12 Å and 4 Mg (2 at 2.13, 1 at 2.17 and 1 at 2.20 Å)"}, "shortest_distances_of_other_pairs_Å": {"Mg–Fe": 2.97, "Mg–Mg": 2.98, "Fe–Fe": 3.0}, "lowest_mixture_of_other_formulas": [{"formula": "MgO", "space_group": "Fm-3m", "share_of_atoms": 0.556, "formation_energy_eV_per_atom": -3.047, "structure_is_from": "the Materials Project"}, {"formula": "MgFe2O4", "space_group": "P4_122", "share_of_atoms": 0.389, "formation_energy_eV_per_atom": -2.111, "structure_is_from": "the Materials Project"}, {"formula": "Fe", "share_of_atoms": 0.056}], "energy_above_that_mixture_meV_per_atom": 14}, "notes_on_the_results": {"notes": ["The crystal's relaxation began in space group C2/m with 12 atoms in the primitive cell, and didn't keep that symmetry.", "Through its 6 O, Mg1 shares edges with 6 Mg and 6 Fe, and corners with 6 Mg (Mg–O–Mg 175 to 178°). Through their 6 O, Mg2 and Mg3 each share edges with 8 Mg and 4 Fe, and corners with 2 Mg (Mg–O–Mg 175 to 178°) and 4 Fe. Through its 6 O, Fe shares edges with 9 Mg and 3 Fe, and corners with 6 Mg.", "Another structure of this formula, one built by analogy with a form of Sr₂FeO₃, in space group I4/mmm, lies 10 meV per atom above the crystal.", "The lowest calculated mixture of competing phases rests on the fitted energy of Fe, with which that metal's compounds are usually off by 0.1 eV for each of its atoms, and seldom by over 0.3. Alloys and other metal-rich compounds of Fe are left out in r²SCAN+U, and one of them might lower the mixture.", "Occupations of the d shells' natural orbitals, out of 1 for each spin, with U = 2.5 eV on Fe: Fe, majority 1.00 × 5 and minority 0.98, 0.14, 0.09, 0.05, 0.04.", "The electrons with a U may settle in several states, and this is the lowest that a search found in this cell. The orbitals with a U have less symmetry than the starting structure, and the atoms were free to follow."]}, "run_times": {"relaxation_and_ground_state": ["The learned potential PET-OMat, first guess at the structure, which DFT may not use (12 atoms): 9 s on 4 vCPUs (Intel Xeon).", "r²SCAN+U single point, 15 runs: from 11 s (12 atoms, 84 k-points, light settings) to 41 s (12 atoms, 84 k-points, spin-polarised) on 4 vCPUs (AMD EPYC), summing to 6.4 min.", "r²SCAN+U single point, 5 runs (24 atoms, spin-polarised, light settings): from 8 s (48 k-points) to 22 s (64 k-points) on 16 vCPUs (AMD EPYC), summing to 63 s.", "r²SCAN+U search for the lowest filling of the orbitals, 3 runs (spin-polarised, light settings): from 29 s (24 atoms, 12 k-points) to 92 s (12 atoms, 3×3×3 k-mesh) on 4 vCPUs (AMD EPYC), summing to 3.0 min.", "r²SCAN+U relaxation, 6 runs (spin-polarised): from 9 s (12 atoms, 84 k-points, 2 steps) to 55 s (24 atoms, 168 k-points, 6 steps) on 16 vCPUs (AMD EPYC), summing to 2.6 min.", "r²SCAN+U single point with band energies, 2 runs (24 atoms, 168 k-points, spin-polarised): 23 s (bands at 5 k-points) and 37 s (bands at 86 k-points) on 16 vCPUs (AMD EPYC).", "Together these used 1.9 vCPU-hours."]}}